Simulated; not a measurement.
{"formula": "ZrTi2Nb", "space_group": "P4/mmm", "property": "Bader charges", "method": {"name": "r²SCAN, with Bader's analysis of the density", "program": "our DFT code", "known_error": "In our tests on over 100 crystals, our DFT code's and VASP's mean charges of an element differed by 0.01 e in the median, and by about 0.3 e at most, in perchlorates, where our DFT code's match a calculation with all the electrons."}, "notes": ["A Bader charge is not an oxidation state: in a salt it's usually smaller, and in an alloy it also counts how the atoms share the space.", "Our own script averages the atoms' charges, and gives any maximum of the density on a bond between two like atoms of a non-metal or metalloid to those atoms.", "Electrons between the atoms, as in an electride, count as an atom's unless the density has a maximum there.", "The remaining notes are on the crystal's structure and ground state.", "r²SCAN can give a metal moments that are too large, or that the real one lacks, and can choose the wrong order."], "structure": {"cell": {"a": 3.378, "c": 6.767}, "sites": [["Zr", "1a", 0, 0, 0], ["Ti", "2h", 0.5, 0.5, 0.2787], ["Nb", "1b", 0, 0, 0.5]], "relaxed_in": "r²SCAN", "starting_structure": "a calculated one from the Alexandria database"}, "values": {"mean_charges_e": {"Zr": 0.22, "Ti": 0.41, "Nb": -1.03}, "mean_basin_volumes_Å3": {"Zr": 22.1, "Ti": 15.4, "Nb": 24.4}}, "ground_state": {"method": "r²SCAN", "program": "our DFT code", "energy_above_hull_meV_per_atom": 39, "magnetic_order": "antiferromagnetic"}, "run_times": {"this_property": ["Our DFT code, r²SCAN single point with Bader charges (8 atoms, 576 k-points, spin-polarised): 43 s on 4 vCPUs (AMD EPYC)."]}}